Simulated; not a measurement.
{"series": "A molecule breaks one of a surface atom's bonds (the proton's relay: none; the surface: Ge(100)-(2×1), with one SH and one H on each dimer, and every SH on the same side of the row; the site: 2; the bond: to *GeH (a dimer bond); the atom's end groups: (SH); the atom's bonds to the solid: 3)", "what_changes": "the etchant", "about": "These values are gathered from the members' own records, and the series may have further members that aren't given here. A pair of members is compared in the methods that have both. The methods disagree on it if two put it in opposite orders, each by more than any stated margin, and it's otherwise too close to tell if one is within that margin. Signs are counted likewise. A percentage is null where the mean size is within the margin. Agreement between methods doesn't show that they're right.", "quantities": [{"quantity": "the barrier from the lowest earlier minimum on the surface to the saddle, in eV", "methods_and_checks": [{"for": ["HBr", "HCl", "H₂O"], "about": "Plane-wave PAW DFT on slabs in the DFT code, with no zero-point terms. A learned potential proposed the structures, r²SCAN+rVV10 converged them, and any other method is a single point on those. Where 17 saddles from the same search were set against experiments, mostly for small molecules on silicon and metals, r²SCAN+rVV10's energy from the gas was off by 0.38 eV on average (70% of their mean size), and too low in 16. Against seven measured activation energies of eliminations from silanes, halodisilanes and germanes in the gas, r²SCAN+rVV10 with zero-point terms was off by 0.18 eV on average (8%), and missed our mark on the changes between like reactions (0.28 eV off, or about 100% of their mean size). On those molecules ωB97M-V (7%) and CCSD(T) (5%) met our marks. The highest step of one atom's removal didn't predict the measured activation energies of eight whole etches of Si and SiO₂, and missed our mark. Three of those, all by halogens or their atoms, had a stage for which no path to a stable product was found, and the other five were off by 0.8 eV on average (about 80%). RPBE has no dispersion term, so can put a state that dispersion binds, as it does a large adsorbed molecule, far too high. The methods' agreement is therefore also counted without it."}, {"for": ["HF"], "about": "Plane-wave PAW DFT on slabs in the DFT code, with no zero-point terms. A learned potential proposed the structures, r²SCAN+rVV10 converged them, and any other method is a single point on those. Where 17 saddles from the same search were set against experiments, mostly for small molecules on silicon and metals, r²SCAN+rVV10's energy from the gas was off by 0.38 eV on average (70% of their mean size), and too low in 16. Against seven measured activation energies of eliminations from silanes, halodisilanes and germanes in the gas, r²SCAN+rVV10 with zero-point terms was off by 0.18 eV on average (8%), and missed our mark on the changes between like reactions (0.28 eV off, or about 100% of their mean size). On those molecules ωB97M-V (7%) and CCSD(T) (5%) met our marks. The highest step of one atom's removal didn't predict the measured activation energies of eight whole etches of Si and SiO₂, and missed our mark. Three of those, all by halogens or their atoms, had a stage for which no path to a stable product was found, and the other five were off by 0.8 eV on average (about 80%). RPBE has no dispersion term, so can put a state that dispersion binds, as it does a large adsorbed molecule, far too high. The methods' agreement is therefore also counted without it. A value “on a cluster” is a hybrid's on the slab, corrected to the named method on a cluster that is cut from it, and so isn't independent of that hybrid's."}], "members": [{"member": "HBr", "note": "Its own record lists a doubt.", "r²SCAN+rVV10": 1.21, "HSE06-D3(BJ)": 1.31, "rev-vdW-DF2": 1.14, "RPBE": 1.45, "ωB97M-V": 1.43}, {"member": "HCl", "note": "Its own record lists a doubt.", "r²SCAN+rVV10": 1.36, "HSE06-D3(BJ)": 1.49, "rev-vdW-DF2": 1.27, "RPBE": 1.59, "ωB97M-V": 1.58}, {"member": "HF", "r²SCAN+rVV10": 1.63, "HSE06-D3(BJ)": 1.69, "rev-vdW-DF2": 1.44, "RPBE": 1.59, "ωB97M-V on a cluster": 1.75}, {"member": "H₂O", "r²SCAN+rVV10": 1.36, "HSE06-D3(BJ)": 1.37, "rev-vdW-DF2": 1.18, "RPBE": 1.4, "ωB97M-V": 1.46}], "agreement": {"margin": 0.03, "all methods but RPBE and ωB97M-V on a cluster": {"on_each_member's_sign": {"agree": 4, "disagree": 0}, "on_each_pair's_order": {"agree": 4, "disagree": 0, "too_close_to_tell": 2}}, "all methods": {"on_each_member's_sign": {"agree": 4, "disagree": 0}, "on_each_pair's_order": {"agree": 3, "disagree": 1, "too_close_to_tell": 2}}, "HSE06-D3(BJ) against r²SCAN+rVV10": {"on_each_member's_sign": {"agree": 4, "disagree": 0}, "on_each_pair's_order": {"agree": 5, "disagree": 0, "too_close_to_tell": 1}, "mean_difference": 0.075, "mean_absolute_difference_as_percent_of_the_mean_size": 5.4, "mean_absolute_difference_in_changes_between_members_as_percent_of_their_mean_size": 31.7}, "rev-vdW-DF2 against r²SCAN+rVV10": {"on_each_member's_sign": {"agree": 4, "disagree": 0}, "on_each_pair's_order": {"agree": 5, "disagree": 0, "too_close_to_tell": 1}, "mean_difference": -0.133, "mean_absolute_difference_as_percent_of_the_mean_size": 9.5, "mean_absolute_difference_in_changes_between_members_as_percent_of_their_mean_size": 35.7}, "ωB97M-V against r²SCAN+rVV10": {"on_each_member's_sign": {"agree": 3, "disagree": 0}, "on_each_pair's_order": {"agree": 1, "disagree": 0, "too_close_to_tell": 2}, "mean_difference": 0.18, "mean_absolute_difference_as_percent_of_the_mean_size": 13.7, "mean_absolute_difference_in_changes_between_members_as_percent_of_their_mean_size": 80.0}, "RPBE against r²SCAN+rVV10": {"on_each_member's_sign": {"agree": 4, "disagree": 0}, "on_each_pair's_order": {"agree": 3, "disagree": 1, "too_close_to_tell": 2}, "mean_difference": 0.117, "mean_absolute_difference_as_percent_of_the_mean_size": 9.9, "mean_absolute_difference_in_changes_between_members_as_percent_of_their_mean_size": 81.7}}}, {"quantity": "the largest rise on the whole way from the reactants to the products, any desorption included, in eV", "methods_and_checks": [{"for": ["HBr", "HCl", "H₂O"], "about": "Plane-wave PAW DFT on slabs in the DFT code, with no zero-point terms. A learned potential proposed the structures, r²SCAN+rVV10 converged them, and any other method is a single point on those. Where 17 saddles from the same search were set against experiments, mostly for small molecules on silicon and metals, r²SCAN+rVV10's energy from the gas was off by 0.38 eV on average (70% of their mean size), and too low in 16. Against seven measured activation energies of eliminations from silanes, halodisilanes and germanes in the gas, r²SCAN+rVV10 with zero-point terms was off by 0.18 eV on average (8%), and missed our mark on the changes between like reactions (0.28 eV off, or about 100% of their mean size). On those molecules ωB97M-V (7%) and CCSD(T) (5%) met our marks. The highest step of one atom's removal didn't predict the measured activation energies of eight whole etches of Si and SiO₂, and missed our mark. Three of those, all by halogens or their atoms, had a stage for which no path to a stable product was found, and the other five were off by 0.8 eV on average (about 80%). RPBE has no dispersion term, so can put a state that dispersion binds, as it does a large adsorbed molecule, far too high. The methods' agreement is therefore also counted without it."}, {"for": ["HF"], "about": "Plane-wave PAW DFT on slabs in the DFT code, with no zero-point terms. A learned potential proposed the structures, r²SCAN+rVV10 converged them, and any other method is a single point on those. Where 17 saddles from the same search were set against experiments, mostly for small molecules on silicon and metals, r²SCAN+rVV10's energy from the gas was off by 0.38 eV on average (70% of their mean size), and too low in 16. Against seven measured activation energies of eliminations from silanes, halodisilanes and germanes in the gas, r²SCAN+rVV10 with zero-point terms was off by 0.18 eV on average (8%), and missed our mark on the changes between like reactions (0.28 eV off, or about 100% of their mean size). On those molecules ωB97M-V (7%) and CCSD(T) (5%) met our marks. The highest step of one atom's removal didn't predict the measured activation energies of eight whole etches of Si and SiO₂, and missed our mark. Three of those, all by halogens or their atoms, had a stage for which no path to a stable product was found, and the other five were off by 0.8 eV on average (about 80%). RPBE has no dispersion term, so can put a state that dispersion binds, as it does a large adsorbed molecule, far too high. The methods' agreement is therefore also counted without it. A value “on a cluster” is a hybrid's on the slab, corrected to the named method on a cluster that is cut from it, and so isn't independent of that hybrid's."}], "members": [{"member": "HBr", "note": "Its own record lists a doubt.", "r²SCAN+rVV10": 1.21, "HSE06-D3(BJ)": 1.31, "rev-vdW-DF2": 1.14, "RPBE": 1.45, "ωB97M-V": 1.43}, {"member": "HCl", "note": "Its own record lists a doubt.", "r²SCAN+rVV10": 1.36, "HSE06-D3(BJ)": 1.49, "rev-vdW-DF2": 1.27, "RPBE": 1.59, "ωB97M-V": 1.58}, {"member": "HF", "r²SCAN+rVV10": 1.63, "HSE06-D3(BJ)": 1.69, "rev-vdW-DF2": 1.44, "RPBE": 1.59, "ωB97M-V on a cluster": 1.75}, {"member": "H₂O", "r²SCAN+rVV10": 1.36, "HSE06-D3(BJ)": 1.37, "rev-vdW-DF2": 1.18, "RPBE": 1.4, "ωB97M-V": 1.46}], "agreement": {"margin": 0.03, "all methods but RPBE and ωB97M-V on a cluster": {"on_each_member's_sign": {"agree": 4, "disagree": 0}, "on_each_pair's_order": {"agree": 4, "disagree": 0, "too_close_to_tell": 2}}, "all methods": {"on_each_member's_sign": {"agree": 4, "disagree": 0}, "on_each_pair's_order": {"agree": 3, "disagree": 1, "too_close_to_tell": 2}}, "HSE06-D3(BJ) against r²SCAN+rVV10": {"on_each_member's_sign": {"agree": 4, "disagree": 0}, "on_each_pair's_order": {"agree": 5, "disagree": 0, "too_close_to_tell": 1}, "mean_difference": 0.075, "mean_absolute_difference_as_percent_of_the_mean_size": 5.4, "mean_absolute_difference_in_changes_between_members_as_percent_of_their_mean_size": 31.7}, "rev-vdW-DF2 against r²SCAN+rVV10": {"on_each_member's_sign": {"agree": 4, "disagree": 0}, "on_each_pair's_order": {"agree": 5, "disagree": 0, "too_close_to_tell": 1}, "mean_difference": -0.133, "mean_absolute_difference_as_percent_of_the_mean_size": 9.5, "mean_absolute_difference_in_changes_between_members_as_percent_of_their_mean_size": 35.7}, "ωB97M-V against r²SCAN+rVV10": {"on_each_member's_sign": {"agree": 3, "disagree": 0}, "on_each_pair's_order": {"agree": 1, "disagree": 0, "too_close_to_tell": 2}, "mean_difference": 0.18, "mean_absolute_difference_as_percent_of_the_mean_size": 13.7, "mean_absolute_difference_in_changes_between_members_as_percent_of_their_mean_size": 80.0}, "RPBE against r²SCAN+rVV10": {"on_each_member's_sign": {"agree": 4, "disagree": 0}, "on_each_pair's_order": {"agree": 3, "disagree": 1, "too_close_to_tell": 2}, "mean_difference": 0.117, "mean_absolute_difference_as_percent_of_the_mean_size": 9.9, "mean_absolute_difference_in_changes_between_members_as_percent_of_their_mean_size": 81.7}}}, {"quantity": "the saddle's energy from the gas, in eV", "methods_and_checks": [{"for": ["HBr", "HCl", "H₂O"], "about": "Plane-wave PAW DFT on slabs in the DFT code, with no zero-point terms. A learned potential proposed the structures, r²SCAN+rVV10 converged them, and any other method is a single point on those. Where 17 saddles from the same search were set against experiments, mostly for small molecules on silicon and metals, r²SCAN+rVV10's energy from the gas was off by 0.38 eV on average (70% of their mean size), and too low in 16. Against seven measured activation energies of eliminations from silanes, halodisilanes and germanes in the gas, r²SCAN+rVV10 with zero-point terms was off by 0.18 eV on average (8%), and missed our mark on the changes between like reactions (0.28 eV off, or about 100% of their mean size). On those molecules ωB97M-V (7%) and CCSD(T) (5%) met our marks. The highest step of one atom's removal didn't predict the measured activation energies of eight whole etches of Si and SiO₂, and missed our mark. Three of those, all by halogens or their atoms, had a stage for which no path to a stable product was found, and the other five were off by 0.8 eV on average (about 80%). RPBE has no dispersion term, so can put a state that dispersion binds, as it does a large adsorbed molecule, far too high. The methods' agreement is therefore also counted without it."}, {"for": ["HF"], "about": "Plane-wave PAW DFT on slabs in the DFT code, with no zero-point terms. A learned potential proposed the structures, r²SCAN+rVV10 converged them, and any other method is a single point on those. Where 17 saddles from the same search were set against experiments, mostly for small molecules on silicon and metals, r²SCAN+rVV10's energy from the gas was off by 0.38 eV on average (70% of their mean size), and too low in 16. Against seven measured activation energies of eliminations from silanes, halodisilanes and germanes in the gas, r²SCAN+rVV10 with zero-point terms was off by 0.18 eV on average (8%), and missed our mark on the changes between like reactions (0.28 eV off, or about 100% of their mean size). On those molecules ωB97M-V (7%) and CCSD(T) (5%) met our marks. The highest step of one atom's removal didn't predict the measured activation energies of eight whole etches of Si and SiO₂, and missed our mark. Three of those, all by halogens or their atoms, had a stage for which no path to a stable product was found, and the other five were off by 0.8 eV on average (about 80%). RPBE has no dispersion term, so can put a state that dispersion binds, as it does a large adsorbed molecule, far too high. The methods' agreement is therefore also counted without it. A value “on a cluster” is a hybrid's on the slab, corrected to the named method on a cluster that is cut from it, and so isn't independent of that hybrid's."}], "members": [{"member": "HBr", "note": "Its own record lists a doubt.", "r²SCAN+rVV10": 0.85, "HSE06-D3(BJ)": 0.91, "rev-vdW-DF2": 0.8, "RPBE": 1.45, "ωB97M-V": 1.18}, {"member": "HCl", "note": "Its own record lists a doubt.", "r²SCAN+rVV10": 1.04, "HSE06-D3(BJ)": 1.15, "rev-vdW-DF2": 0.96, "RPBE": 1.59, "ωB97M-V": 1.34}, {"member": "HF", "r²SCAN+rVV10": 1.08, "HSE06-D3(BJ)": 1.23, "rev-vdW-DF2": 0.96, "RPBE": 1.44, "ωB97M-V on a cluster": 1.27}, {"member": "H₂O", "r²SCAN+rVV10": 0.89, "HSE06-D3(BJ)": 0.95, "rev-vdW-DF2": 0.79, "RPBE": 1.41, "ωB97M-V": 1.02}], "agreement": {"margin": 0.03, "all methods but RPBE and ωB97M-V on a cluster": {"on_each_member's_sign": {"agree": 4, "disagree": 0}, "on_each_pair's_order": {"agree": 4, "disagree": 1, "too_close_to_tell": 1}}, "all methods": {"on_each_member's_sign": {"agree": 4, "disagree": 0}, "on_each_pair's_order": {"agree": 2, "disagree": 2, "too_close_to_tell": 2}}, "HSE06-D3(BJ) against r²SCAN+rVV10": {"on_each_member's_sign": {"agree": 4, "disagree": 0}, "on_each_pair's_order": {"agree": 6, "disagree": 0}, "mean_difference": 0.095, "mean_absolute_difference_as_percent_of_the_mean_size": 9.8, "mean_absolute_difference_in_changes_between_members_as_percent_of_their_mean_size": 38.1}, "rev-vdW-DF2 against r²SCAN+rVV10": {"on_each_member's_sign": {"agree": 4, "disagree": 0}, "on_each_pair's_order": {"agree": 4, "disagree": 0, "too_close_to_tell": 2}, "mean_difference": -0.0875, "mean_absolute_difference_as_percent_of_the_mean_size": 9.1, "mean_absolute_difference_in_changes_between_members_as_percent_of_their_mean_size": 27.4}, "ωB97M-V against r²SCAN+rVV10": {"on_each_member's_sign": {"agree": 3, "disagree": 0}, "on_each_pair's_order": {"agree": 2, "disagree": 1}, "mean_difference": 0.253, "mean_absolute_difference_as_percent_of_the_mean_size": 27.3, "mean_absolute_difference_in_changes_between_members_as_percent_of_their_mean_size": 105.3}, "RPBE against r²SCAN+rVV10": {"on_each_member's_sign": {"agree": 4, "disagree": 0}, "on_each_pair's_order": {"agree": 2, "disagree": 2, "too_close_to_tell": 2}, "mean_difference": 0.507, "mean_absolute_difference_as_percent_of_the_mean_size": 52.6, "mean_absolute_difference_in_changes_between_members_as_percent_of_their_mean_size": 89.3}}}, {"quantity": "the adsorption energy, in eV", "methods_and_checks": [{"for": ["HBr", "HCl", "H₂O"], "about": "Plane-wave PAW DFT on slabs in the DFT code, with no zero-point terms. A learned potential proposed the structures, r²SCAN+rVV10 converged them, and any other method is a single point on those. Where 17 saddles from the same search were set against experiments, mostly for small molecules on silicon and metals, r²SCAN+rVV10's energy from the gas was off by 0.38 eV on average (70% of their mean size), and too low in 16. Against seven measured activation energies of eliminations from silanes, halodisilanes and germanes in the gas, r²SCAN+rVV10 with zero-point terms was off by 0.18 eV on average (8%), and missed our mark on the changes between like reactions (0.28 eV off, or about 100% of their mean size). On those molecules ωB97M-V (7%) and CCSD(T) (5%) met our marks. The highest step of one atom's removal didn't predict the measured activation energies of eight whole etches of Si and SiO₂, and missed our mark. Three of those, all by halogens or their atoms, had a stage for which no path to a stable product was found, and the other five were off by 0.8 eV on average (about 80%). RPBE has no dispersion term, so can put a state that dispersion binds, as it does a large adsorbed molecule, far too high. The methods' agreement is therefore also counted without it."}, {"for": ["HF"], "about": "Plane-wave PAW DFT on slabs in the DFT code, with no zero-point terms. A learned potential proposed the structures, r²SCAN+rVV10 converged them, and any other method is a single point on those. Where 17 saddles from the same search were set against experiments, mostly for small molecules on silicon and metals, r²SCAN+rVV10's energy from the gas was off by 0.38 eV on average (70% of their mean size), and too low in 16. Against seven measured activation energies of eliminations from silanes, halodisilanes and germanes in the gas, r²SCAN+rVV10 with zero-point terms was off by 0.18 eV on average (8%), and missed our mark on the changes between like reactions (0.28 eV off, or about 100% of their mean size). On those molecules ωB97M-V (7%) and CCSD(T) (5%) met our marks. The highest step of one atom's removal didn't predict the measured activation energies of eight whole etches of Si and SiO₂, and missed our mark. Three of those, all by halogens or their atoms, had a stage for which no path to a stable product was found, and the other five were off by 0.8 eV on average (about 80%). RPBE has no dispersion term, so can put a state that dispersion binds, as it does a large adsorbed molecule, far too high. The methods' agreement is therefore also counted without it. A value “on a cluster” is a hybrid's on the slab, corrected to the named method on a cluster that is cut from it, and so isn't independent of that hybrid's."}], "members": [{"member": "HBr", "note": "Its own record lists a doubt.", "r²SCAN+rVV10": -0.36, "HSE06-D3(BJ)": -0.4, "rev-vdW-DF2": -0.34, "RPBE": 0.0, "ωB97M-V": -0.25}, {"member": "HCl", "note": "Its own record lists a doubt.", "r²SCAN+rVV10": -0.32, "HSE06-D3(BJ)": -0.34, "rev-vdW-DF2": -0.31, "RPBE": 0.0, "ωB97M-V": -0.23}, {"member": "HF", "r²SCAN+rVV10": -0.55, "HSE06-D3(BJ)": -0.46, "rev-vdW-DF2": -0.48, "RPBE": -0.14, "ωB97M-V on a cluster": -0.48}, {"member": "H₂O", "r²SCAN+rVV10": -0.47, "HSE06-D3(BJ)": -0.42, "rev-vdW-DF2": -0.4, "RPBE": 0.02, "ωB97M-V": -0.43}], "agreement": {"margin": 0.03, "all methods but RPBE and ωB97M-V on a cluster": {"on_each_member's_sign": {"agree": 4, "disagree": 0}, "on_each_pair's_order": {"agree": 4, "disagree": 0, "too_close_to_tell": 2}}, "all methods": {"on_each_member's_sign": {"agree": 1, "disagree": 0, "too_close_to_tell": 3}, "on_each_pair's_order": {"agree": 3, "disagree": 0, "too_close_to_tell": 3}}, "HSE06-D3(BJ) against r²SCAN+rVV10": {"on_each_member's_sign": {"agree": 4, "disagree": 0}, "on_each_pair's_order": {"agree": 5, "disagree": 0, "too_close_to_tell": 1}, "mean_difference": 0.02, "mean_absolute_difference_as_percent_of_the_mean_size": 11.8, "mean_absolute_difference_in_changes_between_members_as_percent_of_their_mean_size": 57.5}, "rev-vdW-DF2 against r²SCAN+rVV10": {"on_each_member's_sign": {"agree": 4, "disagree": 0}, "on_each_pair's_order": {"agree": 5, "disagree": 0, "too_close_to_tell": 1}, "mean_difference": 0.0425, "mean_absolute_difference_as_percent_of_the_mean_size": 10.0, "mean_absolute_difference_in_changes_between_members_as_percent_of_their_mean_size": 28.8}, "ωB97M-V against r²SCAN+rVV10": {"on_each_member's_sign": {"agree": 3, "disagree": 0}, "on_each_pair's_order": {"agree": 2, "disagree": 0, "too_close_to_tell": 1}, "mean_difference": 0.08, "mean_absolute_difference_as_percent_of_the_mean_size": 20.9, "mean_absolute_difference_in_changes_between_members_as_percent_of_their_mean_size": 46.7}, "RPBE against r²SCAN+rVV10": {"on_each_member's_sign": {"agree": 1, "disagree": 0, "too_close_to_tell": 3}, "on_each_pair's_order": {"agree": 3, "disagree": 0, "too_close_to_tell": 3}, "mean_difference": 0.395, "mean_absolute_difference_as_percent_of_the_mean_size": 92.9, "mean_absolute_difference_in_changes_between_members_as_percent_of_their_mean_size": 70.0}}}, {"quantity": "the reaction energy, in eV"}]}